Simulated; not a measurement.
{"formula": "NbRh3", "space_group": "Pm-3m", "property": "the elastic constants, and the bulk, shear and Young's moduli", "method": {"name": "small strains, starting from the crystal as relaxed in BLYP", "program": "our DFT code", "run_in": "BLYP", "as_run": ["Our DFT code strained the relaxed crystal, in BLYP."], "in_general": "The cell is strained slightly along each independent direction, its atoms are relaxed, and the elastic constants are read from the stresses, in the ground state's own method and magnetic order. The moduli are Hill's means for a dense polycrystal at 0 K. They say how a perfect crystal gives at first, and nothing of when it yields or breaks. Our DFT code, VASP or ABINIT gives the forces and stresses, and our own scripts fit the constants to them. Outside our DFT code they also relax the atoms, and they correct VASP's stress for its cutoff."}, "notes": ["Our DFT code strained the relaxed crystal, in BLYP."], "values": {"bulk_modulus_in_GPa": 220, "shear_modulus_in_GPa": 123, "Young's_modulus_in_GPa": 312}, "structure": {"cell": {"a": 3.953}, "sites": [["Nb", "1a", 0, 0, 0], ["Rh", "3c", 0, 0.5, 0.5]], "relaxed_in": "BLYP", "starting_structure": "a measured one from the Crystallography Open Database"}, "notes_on_the_results": {"notes": ["Elastic constants in GPa (atoms relaxed under strains of about 2%): C₁₁ = 346, C₁₂ = 156, C₄₄ = 147.", "A polycrystal, by Hill's mean: bulk modulus 220 GPa, shear modulus 123 GPa, Young's modulus 312 GPa, Poisson's ratio 0.26."]}, "run_times": {"this_calculation": ["Our DFT code, BLYP relaxation in a fixed cell for the elastic constants, 2 runs (4 atoms, 19×19×19 k-mesh, 1 step): 5 to 21 s each on 16 vCPUs (AMD EPYC)."]}}